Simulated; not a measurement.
{"formula": "Ba3Hf2TiO9", "space_group": "P-3m1", "property": "band gap under pressure", "method": {"name": "r²SCAN, from cells of slightly less and more volume with the shape and atoms relaxed, at 0 K", "program": "dft", "known_error": "In our tests of r²SCAN on nine mostly stiff crystals without moments, the gap's dE/d ln V was on average 1.0 eV from the measured one and its dE/dP 7 meV per GPa, though a soft crystal's error per GPa can be many times that."}, "notes": ["The slopes leave out spin–orbit coupling, which can change them.", "The remaining notes are on the crystal's structure and ground state.", "In a wide-gap oxide of Ti, V, Nb, Ta, Mo or W, the gap in r²SCAN is typically 0 to 15% below the measured edge of absorption, by our tests."], "structure": {"cell": {"a": 5.816, "c": 7.128}, "sites": [["Ba", "1a", 0, 0, 0], ["Ba", "2d", "1/3", "2/3", 0.3363], ["Hf", "2d", "1/3", "2/3", 0.8284], ["Ti", "1b", 0, 0, 0.5], ["O", "3e", 0.5, 0, 0], ["O", "6i", 0.162, 0.838, 0.6606]], "relaxed_in": "r²SCAN", "starting_structure": "a calculated one from the Alexandria database"}, "values": {"gap_slope_with_pressure_meV_per_GPa": 20.3, "gap_slope_with_log_volume_eV": -3.52, "least_direct_gap_slope_with_log_volume_eV": -2.31, "hydrostatic_bulk_modulus_GPa": 174}, "ground_state": {"method": "r²SCAN", "program": "dft", "energy_above_hull_meV_per_atom": 5, "band_gap_eV": 3.11, "band_gap_with_spin_orbit_eV": 3.08, "magnetic_order": "none"}, "notes_on_the_results": {"notes": ["With 2% less and more volume (steps of 0.02 in ln V), and the shape and atoms relaxed, the pressure changes by +3.62 and −3.32 GPa, which is a bulk modulus of 174 GPa. Each 1% of volume changes a by 0.33% and c by 0.33%.", "The r²SCAN gap changes by +70 meV when squeezed and by −71 meV when stretched, so dE/d ln V is −3.52 eV and dE/dP is 20.3 meV per GPa.", "The least direct gap changes by +44 meV when squeezed and by −48 meV when stretched, so its dE/d ln V is −2.31 eV and its dE/dP is 13.3 meV per GPa."]}, "run_times": {"this_property": ["r²SCAN relaxation in a fixed cell, 5 runs (15 atoms, 243 k-points): from 8 s (1 step) to 18 s (5 steps) on 16 vCPUs (AMD EPYC), summing to 62 s.", "r²SCAN single point with band energies, 3 runs (15 atoms, 4×4×4 k-mesh, bands at 36 k-points): 16 to 18 s each on 4 vCPUs (AMD EPYC), summing to 51 s.", "Together these used 20 vCPU-minutes."]}}